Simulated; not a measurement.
{"formula": "Y2CoGa", "space_group": "P4/mmm", "property": "magnetic ground state among collinear orders", "method": {"name": "r²SCAN", "program": "dft", "known_error": "On metals of V to Ni other than oxides and halides in our tests, it told rightly whether a magnet has a net moment or is an antiferromagnet in 82 of 96, made strong magnets' net moments 14% too large on average, and gave moments to 13 of 22 that have no magnetic order. Its competing phases and elements may have used any of our builds. Put on one zero, their energies agreed within 0.13 meV per atom in nine of ten, but about one magnetic run in fifty ended in another state."}, "notes": ["The moments are spins alone, and a site's is that within a sphere whose radius is about 0.4 of its atom's shortest bond.", "r²SCAN puts the magnetic metals Cr, Fe and Co too low in energy beside many of their compounds, so one that has been made can seem unstable, most of all where that element is among its competing phases.", "Plain r²SCAN's moments in the antiferromagnetic metals that we tested were about right where the measured ones are large, but 1 to 2 μB too high where those are about 2 μB or less. Plain r²SCAN also gives moments, small or large, to many metals that have no magnetic order."], "caution": "Some of these results are doubtful; see the notes after them.", "structure": {"cell": {"a": 3.485, "c": 7.031}, "sites": [["Y", "2g", 0, 0, 0.2355], ["Co", "1c", 0.5, 0.5, 0], ["Ga", "1d", 0.5, 0.5, 0.5]], "relaxed_in": "r²SCAN", "starting_structure": "a calculated one from the Alexandria database"}, "values": {"magnetic_order": "antiferromagnetic", "kind_of_order_is_decided_in_this_method": true, "net_moment_μB_per_formula_unit": 0.0, "site_moments_μB": {"Y": [0.13, -0.13], "Co": [1.59, -1.59]}, "list_of_orders": [{"order": "the ground state's order (spins opposed in none of the Co–Co pairs at 3.48 Å, none at 4.92 Å and all at 7.06 Å)", "energy_meV_per_magnetic_atom": -19.1}, {"order": "parallel spins", "energy_meV_per_magnetic_atom": 0}, {"order": "spins opposed in half of the Co–Co pairs at 3.48 Å, all at 4.92 Å and all at 7.06 Å", "energy_meV_per_magnetic_atom": 91}, {"order": "spins opposed in half of the Co–Co pairs at 3.48 Å, half at 4.92 Å and all at 7.06 Å", "energy_meV_per_magnetic_atom": 117}, {"order": "spins opposed in all of the Co–Co pairs at 3.48 Å, none at 4.92 Å and all at 7.06 Å", "energy_meV_per_magnetic_atom": 160}]}, "ground_state": {"method": "r²SCAN", "program": "dft", "energy_above_hull_meV_per_atom": 44}, "notes_on_the_results": {"notes": ["By their coarse meshes of k-points, the list's energies can be several meV off.", "Spins are parallel out to 6.97 Å, and opposed in all of the Co–Co pairs at 7.03 Å and in none at 7.79 Å. The spins form alternating (001) layers, 7.0 Å apart.", "This is the lowest state found from eight collinear starts. The list's distances and energies, per Co, are from rougher runs with fewer k-points, on the structure relaxed from parallel spins. With the two compared states relaxed and with the full k-points, this state lies 20 meV per Co below parallel spins. The list leaves out further states, from +119 up."]}}